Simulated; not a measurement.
{"formula": "Ge3Se4", "space_group": "C2/m", "property": "surface energy and work function", "of": {"face": "(1 0 0)", "termination": "half a plane of Ge, with 2 Se at 1.64 Å beneath it as cut"}, "method": {"name": "r²SCAN on a slab", "program": "dft", "known_error": "In our r²SCAN tests, work functions were 0.2 eV too low on average and up to 0.7 (37 faces of 16 crystals), and five elements' mean surface energies within 21% of measurement; compounds' are untested."}, "notes": ["The surface stress is rough: in our test on one face of a metal, it went from 0.8 to 1.9 N/m with the mesh and the thickness.", "The cut leaves half of one plane on each side, and a face that ends in a whole plane can have very different values.", "The cut breaks 12.1 Ge–Se (2.69 to 2.74 Å) bonds per nm², for the two new faces together.", "The slab is bare and stoichiometric. A learned potential (PET-OMat) chose its cut and starting positions, from which r²SCAN relaxed it, with its middle held. A reconstruction may have been missed, and no other thickness was tried."], "caution": "Some of these results are doubtful; see the notes after them.", "values": {"surface_energy_J_per_m2": 0.12, "work_function_eV": 4.93, "tensile_surface_stress_averaged_over_directions_N_per_m": 0.9, "outer_atoms_move_out_from_slab_middle_A": {"Ge": -0.02}}, "structure": {"cell": {"a": 14.49, "b": 3.759, "c": 6.601, "beta": 116.31}, "sites": [["Ge", "2a", 0, 0, 0], ["Ge", "4i", 0.261, 0, 0.2813], ["Se", "4i", 0.126, 0, 0.4556], ["Se", "4i", 0.3742, 0, 0.0332]], "relaxed_in": "r²SCAN", "starting_structure": "a calculated one from the Alexandria database", "slab": {"atoms": 28, "thickness_A": 13.0, "surface_cell": {"a": 3.76, "b": 13.2, "gamma": 90.0}}}, "ground_state": {"method": "r²SCAN", "program": "dft", "energy_above_hull_meV_per_atom": 133, "magnetic_order": "none"}, "notes_on_the_results": {"notes": ["The surface energy is so low that long-range dispersion forces, which r²SCAN lacks, may add much to it.", "The atoms of so soft a crystal can stay where the learned potential left them, with forces under the limit, so the outer atoms' moves are unsure.", "Another cut of this face gives 0.11 J/m², as the mean of its two sides."]}, "run_times": {"this_property": ["The learned potential PET-OMat, first guess at the structure, which DFT may not use (7 atoms): 10 s on 4 vCPUs (AMD EPYC).", "The learned potential PET-OMat, screening and relaxations of candidate slabs, 3 runs (at most 112 atoms): from 59 s (1 face) to 3.6 min (15 faces) on 16 vCPUs (AMD EPYC), summing to 6.3 min.", "r²SCAN relaxation in a fixed cell, 2 runs (cell with vacuum): 2.8 min (14 atoms, 60 k-points, 5 steps) and 3.5 min (21 atoms, 50 k-points, 7 steps) on 4 vCPUs (Intel Xeon 6975P-C).", "r²SCAN relaxation in a fixed cell, 3 runs (cell with vacuum): from 48 s (28 atoms, 30 k-points, 8 steps) to 2.6 min (42 atoms, 30 k-points, 7 steps) on 16 vCPUs (AMD EPYC), summing to 4.5 min.", "r²SCAN single point, 4 runs: from 1.9 min (7 atoms, 1,350 k-points) to 3.3 min (7 atoms, 1,440 k-points) on 4 vCPUs (Intel Xeon), summing to 10 min.", "r²SCAN single point, 6 runs: from 29 s (7 atoms, 1,320 k-points) to 68 s (14 atoms, 750 k-points) on 16 vCPUs (AMD EPYC), summing to 5.0 min.", "Together these used 5.3 vCPU-hours.", "These runs were for 5 cuts of its faces together."]}}